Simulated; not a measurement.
{"material": "amorphous SiO₂/largely crystalline HfO₂ with an oxide layer of 75% Ge and 25% Gd", "family": "dipole layers between amorphous silica and largely crystalline hafnia", "design": {"dopant": "Gd", "codopant": "Ge", "share": 75}, "added_cations_1e14_per_cm2": {"Gd": 1.81, "Ge": 5.44}, "method": "Learned potentials made this structure. NEP89 quenched the two films, and PET-MAD relaxed them, and then, with every mass set to 25 u, melted the middle of the stack at 5000 K, held it at 3200 K for 4.5 ps, cooled it to 1400 K in 9 ps and then to 100 K, and relaxed it. r²SCAN in VASP at 420 eV (PAW, Γ point, dipole correction) then relaxed it for up to 12 steps, towards 0.12 eV/Å. Atoms tagged 0 stayed where the potentials put them, and those tagged 2 moved as one body. A threshold shift is the vacuum step of a blank, which is the same stack with a layer of HfO₂, less this stack's. The learned potential is poor for open 4f shells, so it melted Y in place of Gd, and only the DFT relaxation tells the two apart. There Gd is trivalent, with its 4f electrons held in the core, so their levels are left out of the gap. Our DFT code has no PAW file of Eu, Gd or Yb with 4f in the core, so VASP calculated these cells. The undoped ones are our DFT code's.", "check_against_measurements": "This method missed its check: for six elements, differences between mean shifts were 0.32 V off, where 0.25 was allowed and predicting no change gives 0.44. That supports a large change's direction, and not its size. The other quantities are unchecked. Measured with Gd alone, in other stacks: about −0.35 V from a cap of unknown dose, though +0.11 V without the gate's silicon overlayer (Caraveo-Frescas et al., Applied Physics Letters, 2012). No measured shift was compared for Ge.", "limits": "There is no silicon channel, gate metal or fixed charge, and the layer was put at the interface by hand. The potentials have no explicit long-range electrostatics. PET-MAD's energies favour large dipoles more than r²SCAN's do, so it probably exaggerates differences between layers. The slab's free faces can set its gap. The melt's height is fixed by an assumed volume for each oxide, which the added thickness mostly repeats.", "note": "This is one small glass. Its step scatters from glass to glass by 0.6 to 1.2 V, depending on the layer, so only the mean of many is a prediction. A state's shares are of its weight inside VASP's PAW spheres, and another division would give other shares.", "zero_of_the_shifts": "The blank only adds HfO₂ to HfO₂, which should shift nothing, yet its vacuum step lies 0.26 ± 0.05 V from that of the stack with no layer, for an unknown cause. So the zero of these shifts is unsure by about that much, and those from the blank were mostly more negative than the measured ones. This layer's mean shift is negative from the blank and positive from the stack with no layer, so the calculation doesn't show which way it moves a threshold.", "threshold_shift_of_all_cells_V": {"mean": -0.176, "standard_error": 0.08, "cells": 125, "mean_from_the_stack_with_no_layer": 0.092}, "r2SCAN": {"vacuum_step_hafnia_less_silica_eV": -1.184, "slab_gap_eV": 4.283, "highest_filled_state_shares": {"O": 0.94, "Si": 0.0, "Hf": 0.06, "Ge": 0.0, "Gd": 0.0}, "lowest_empty_state_shares": {"O": 0.37, "Si": 0.02, "Hf": 0.34, "Ge": 0.21, "Gd": 0.06}, "threshold_shift_V": -0.181, "largest_force_left_eV_per_angstrom": 0.1, "dopants": {"Gd": {"effective_coordination_number": 4.32, "oxygen_bond_angstrom": 2.246, "share_of_its_oxygens_on_Si": 0.55, "share_of_its_oxygens_on_Hf": 0.36}, "Ge": {"effective_coordination_number": 3.96, "oxygen_bond_angstrom": 1.756, "share_of_its_oxygens_on_Si": 0.33, "share_of_its_oxygens_on_Hf": 0.43}}, "Si_O_Si_bridges": 42, "oxygens_on_one_Si": 12, "O_O_bonds": 0}, "structure_from_the_learned_potentials": {"cell_angstrom": [10.5, 10.5, 29.0], "elements": "O O O O O Si Si O Si Si Si Si O O O O O O Si O O O Si O Si Si O Si Si O O O O O O Si O O O O Si O O O O Si Si Si O O O Si Si Si O O O O O O O Si O O O Si O O Si Si O O Hf O O O Hf Hf O O O O Hf O O Hf O O Hf O Hf O O O Hf O O O O O Hf Hf O O O O O O O Hf O O O O O O O Hf Hf Hf Hf O O O O O Hf O O Hf Hf O O Hf Hf O O Hf Hf O Hf Hf O O Ge O O Gd O O O Ge O Ge O Ge O Ge O O O O O Gd O O Ge", "tags": "00011101110100101100001110110011101000110001010010101100001001111000111112211211212111211122221112222112222221121112112221112222221211211211122111111111111111111111111", "positions_angstrom": [[0.65, 7.372, 8.525], [7.923, 1.244, 8.754], [8.606, 9.774, 5.741], [1.941, 2.863, 13.366], [0.739, 0.94, 11.307], [8.152, 6.616, 9.786], [7.054, 9.508, 6.183], [7.068, 6.541, 10.941], [8.188, 2.808, 9.111], [5.651, 6.133, 11.561], [3.577, 5.791, 7.116], [10.135, 0.469, 12.439], [9.646, 9.429, 8.048], [1.666, 3.479, 5.189], [8.971, 7.994, 10.035], [0.365, 2.667, 7.287], [0.516, 4.328, 11.776], [1.982, 6.576, 10.764], [6.63, 6.561, 6.919], [2.725, 1.775, 6.81], [2.504, 6.864, 6.517], [7.392, 6.573, 8.363], [0.838, 2.228, 14.407], [8.468, 4.186, 12.072], [7.001, 3.591, 11.738], [6.426, 0.661, 8.491], [5.392, 0.712, 9.731], [9.65, 4.263, 10.973], [10.016, 9.482, 6.48], [9.395, 3.806, 5.416], [9.562, 2.965, 9.97], [9.193, 8.409, 15.188], [4.408, 1.223, 12.317], [0.58, 0.2, 6.297], [6.817, 2.308, 12.663], [1.262, 1.297, 7.3], [8.175, 3.65, 7.729], [7.003, 2.709, 5.49], [9.293, 5.484, 9.959], [4.543, 6.197, 10.416], [0.353, 3.848, 6.14], [1.536, 0.612, 8.729], [5.041, 6.431, 7.207], [3.136, 10.207, 10.706], [3.737, 4.37, 6.37], [3.2, 6.298, 14.426], [5.783, 1.675, 5.799], [3.136, 2.977, 5.805], [6.988, 3.307, 10.118], [4.432, 2.27, 5.072], [10.063, 1.662, 13.531], [7.929, 3.869, 6.142], [3.053, 5.583, 10.16], [1.615, 0.083, 10.244], [6.676, 9.743, 7.756], [6.801, 7.912, 6.014], [5.627, 1.62, 7.433], [6.175, 0.134, 5.357], [4.715, 5.817, 14.963], [0.434, 5.36, 6.757], [0.163, 8.031, 6.064], [10.248, 8.496, 9.215], [0.772, 9.163, 10.31], [5.806, 4.612, 12.108], [0.266, 9.662, 13.231], [0.928, 6.899, 6.97], [2.892, 5.455, 8.547], [7.207, 5.324, 6.032], [4.682, 0.2, 11.092], [2.016, 4.117, 12.332], [2.936, 4.13, 10.979], [2.597, 5.326, 13.268], [10.313, 4.082, 17.254], [1.528, 0.113, 21.915], [10.272, 8.218, 23.925], [5.367, 4.521, 17.922], [7.804, 9.036, 16.604], [3.275, 1.53, 22.399], [6.38, 8.109, 15.566], [9.927, 1.719, 20.299], [6.777, 0.16, 23.87], [8.426, 4.783, 18.125], [10.273, 6.778, 22.402], [4.448, 2.152, 17.908], [6.474, 0.161, 14.026], [8.659, 3.376, 19.763], [5.024, 7.893, 22.112], [3.437, 4.236, 20.034], [1.483, 8.227, 19.956], [5.313, 7.077, 12.836], [5.025, 9.366, 23.5], [8.536, 5.364, 21.916], [3.274, 0.16, 23.871], [8.521, 7.89, 22.114], [3.331, 0.694, 18.707], [3.554, 1.665, 20.308], [7.646, 6.022, 14.352], [6.771, 8.219, 23.928], [5.024, 2.644, 22.108], [6.776, 5.409, 23.871], [5.025, 4.116, 23.499], [1.769, 5.056, 19.645], [7.712, 8.273, 12.964], [10.277, 5.409, 23.875], [3.275, 5.411, 23.873], [3.275, 8.22, 23.926], [8.536, 0.113, 21.916], [1.527, 5.363, 21.916], [10.277, 0.158, 23.873], [8.68, 8.295, 19.879], [10.251, 7.033, 20.335], [8.525, 2.642, 22.113], [3.18, 6.952, 20.362], [10.464, 9.383, 19.478], [2.507, 5.843, 15.857], [1.524, 7.891, 22.115], [8.153, 10.106, 19.1], [5.032, 3.266, 19.613], [3.273, 6.781, 22.4], [6.772, 6.78, 22.402], [1.525, 9.366, 23.501], [6.776, 4.374, 20.06], [3.017, 9.234, 19.241], [10.45, 4.26, 19.583], [5.029, 0.117, 21.915], [10.277, 2.969, 23.923], [8.525, 9.364, 23.501], [6.773, 2.97, 23.924], [1.528, 2.641, 22.111], [1.527, 4.115, 23.5], [0.397, 9.759, 15.348], [3.277, 2.969, 23.925], [5.248, 7.176, 18.225], [4.801, 8.162, 19.748], [6.774, 1.532, 22.4], [8.113, 7.634, 18.057], [5.27, 10.079, 19.115], [8.528, 4.115, 23.5], [6.78, 5.811, 18.596], [6.787, 1.868, 19.796], [10.12, 0.723, 18.572], [10.276, 1.528, 22.399], [5.026, 5.366, 21.914], [1.604, 6.808, 18.466], [7.189, 9.876, 12.61], [10.235, 6.738, 13.112], [6.781, 0.247, 16.975], [1.396, 7.788, 12.327], [1.423, 8.454, 16.346], [0.302, 3.254, 15.516], [1.464, 0.916, 15.136], [6.688, 0.499, 18.681], [9.57, 10.293, 16.735], [6.082, 6.843, 14.412], [2.819, 7.769, 13.978], [8.827, 7.259, 13.877], [5.79, 9.594, 11.568], [1.273, 6.774, 16.725], [4.81, 2.573, 14.892], [10.286, 5.957, 16.515], [9.171, 2.423, 17.976], [6.814, 7.314, 20.272], [8.634, 0.142, 11.895], [3.937, 3.828, 16.448], [1.494, 0.962, 18.097], [1.801, 4.173, 17.78], [5.519, 1.644, 13.652]]}, "structure_after_r2SCAN": {"cell_angstrom": [10.5, 10.5, 29.0], "elements": "O O O O O Si Si O Si Si Si Si O O O O O O Si O O O Si O Si Si O Si Si O O O O O O Si O O O O Si O O O O Si Si Si O O O Si Si Si O O O O O O O Si O O O Si O O Si Si O O Hf O O O Hf Hf O O O O Hf O O Hf O O Hf O Hf O O O Hf O O O O O Hf Hf O O O O O O O Hf O O O O O O O Hf Hf Hf Hf O O O O O Hf O O Hf Hf O O Hf Hf O O Hf Hf O Hf Hf O O Ge O O Gd O O O Ge O Ge O Ge O Ge O O O O O Gd O O Ge", "tags": "00011101110100101100001110110011101000110001010010101100001001111000111112211211212111211122221112222112222221121112112221112222221211211211122111111111111111111111111", "positions_angstrom": [[0.65, 7.372, 8.525], [7.923, 1.244, 8.754], [8.606, 9.774, 5.741], [1.889, 2.943, 13.438], [0.74, 0.933, 11.305], [8.134, 6.63, 9.79], [7.054, 9.508, 6.183], [7.031, 6.554, 10.923], [8.178, 2.81, 9.113], [5.626, 6.148, 11.565], [3.577, 5.791, 7.116], [10.098, 0.489, 12.41], [9.646, 9.429, 8.048], [1.666, 3.479, 5.189], [8.964, 8.0, 10.036], [0.365, 2.667, 7.287], [0.488, 4.355, 11.782], [1.939, 6.584, 10.754], [6.63, 6.561, 6.919], [2.725, 1.775, 6.81], [2.504, 6.864, 6.517], [7.392, 6.573, 8.363], [0.724, 2.275, 14.397], [8.442, 4.209, 12.073], [6.978, 3.6, 11.747], [6.426, 0.661, 8.491], [5.401, 0.707, 9.736], [9.628, 4.276, 10.976], [10.016, 9.482, 6.48], [9.395, 3.806, 5.416], [9.548, 2.976, 9.977], [9.094, 8.428, 15.21], [4.416, 1.179, 12.326], [0.58, 0.2, 6.297], [6.804, 2.322, 12.679], [1.262, 1.297, 7.3], [8.175, 3.65, 7.729], [7.003, 2.709, 5.49], [9.273, 5.498, 9.967], [4.505, 6.217, 10.432], [0.353, 3.848, 6.14], [1.536, 0.612, 8.729], [5.041, 6.431, 7.207], [3.134, 10.201, 10.694], [3.737, 4.37, 6.37], [3.147, 6.325, 14.471], [5.783, 1.675, 5.799], [3.136, 2.977, 5.805], [6.98, 3.307, 10.124], [4.432, 2.27, 5.072], [10.001, 1.731, 13.444], [7.929, 3.869, 6.142], [3.023, 5.594, 10.165], [1.614, 0.078, 10.24], [6.676, 9.743, 7.756], [6.801, 7.912, 6.014], [5.627, 1.62, 7.433], [6.175, 0.134, 5.357], [4.654, 5.798, 14.975], [0.434, 5.36, 6.757], [0.163, 8.031, 6.064], [10.245, 8.494, 9.216], [0.765, 9.166, 10.306], [5.784, 4.625, 12.105], [0.184, 9.696, 13.255], [0.928, 6.899, 6.97], [2.892, 5.455, 8.547], [7.207, 5.324, 6.032], [4.681, 0.174, 11.085], [1.977, 4.165, 12.359], [2.906, 4.153, 11.009], [2.535, 5.409, 13.264], [10.149, 4.072, 17.241], [1.383, -0.006, 21.87], [10.127, 8.1, 23.88], [5.246, 4.432, 17.924], [7.704, 9.032, 16.624], [3.13, 1.411, 22.354], [6.296, 8.107, 15.571], [9.8, 1.655, 20.281], [6.632, 0.041, 23.825], [8.288, 4.742, 18.115], [10.128, 6.66, 22.357], [4.343, 2.06, 17.921], [6.518, 0.12, 14.004], [8.545, 3.329, 19.762], [4.879, 7.774, 22.066], [3.285, 4.124, 19.991], [1.323, 8.169, 19.947], [5.293, 7.089, 12.843], [4.88, 9.247, 23.455], [8.39, 5.246, 21.871], [3.129, 0.042, 23.826], [8.376, 7.772, 22.069], [3.218, 0.588, 18.689], [3.41, 1.549, 20.285], [7.59, 6.013, 14.391], [6.626, 8.1, 23.883], [4.879, 2.526, 22.063], [6.631, 5.29, 23.826], [4.88, 3.997, 23.454], [1.646, 4.993, 19.603], [7.755, 8.236, 12.905], [10.132, 5.291, 23.83], [3.13, 5.292, 23.828], [3.13, 8.102, 23.881], [8.391, -0.006, 21.871], [1.382, 5.244, 21.871], [10.132, 0.04, 23.828], [8.536, 8.234, 19.86], [10.098, 6.984, 20.313], [8.38, 2.523, 22.068], [3.018, 6.852, 20.328], [10.306, 9.31, 19.439], [2.419, 5.854, 15.872], [1.379, 7.772, 22.07], [8.007, 10.033, 19.036], [4.904, 3.184, 19.619], [3.128, 6.662, 22.355], [6.627, 6.661, 22.357], [1.38, 9.247, 23.456], [6.647, 4.296, 20.036], [2.888, 9.174, 19.329], [10.303, 4.242, 19.573], [4.884, -0.002, 21.87], [10.132, 2.85, 23.878], [8.38, 9.246, 23.456], [6.628, 2.851, 23.879], [1.382, 2.523, 22.066], [1.382, 3.996, 23.455], [0.276, 9.779, 15.361], [3.132, 2.85, 23.88], [5.09, 7.089, 18.228], [4.65, 8.072, 19.745], [6.629, 1.413, 22.355], [7.967, 7.59, 18.047], [5.141, 9.962, 19.052], [8.383, 3.996, 23.455], [6.635, 5.736, 18.581], [6.631, 1.769, 19.815], [9.997, 0.667, 18.563], [10.131, 1.41, 22.354], [4.881, 5.247, 21.869], [1.454, 6.774, 18.45], [7.198, 9.83, 12.569], [10.255, 6.734, 13.227], [6.652, 0.232, 16.927], [1.398, 7.805, 12.37], [1.295, 8.455, 16.331], [0.123, 3.278, 15.492], [1.316, 0.953, 15.137], [6.532, 0.445, 18.639], [9.441, 10.308, 16.724], [6.019, 6.829, 14.432], [2.828, 7.815, 14.038], [8.795, 7.232, 13.917], [5.783, 9.553, 11.544], [1.148, 6.767, 16.706], [4.801, 2.5, 14.899], [10.158, 5.949, 16.493], [9.074, 2.39, 17.984], [6.673, 7.212, 20.251], [8.613, 0.144, 11.834], [3.837, 3.731, 16.425], [1.374, 0.83, 18.089], [1.627, 4.138, 17.754], [5.538, 1.594, 13.656]]}, "run_times": ["melt and quench of 2 cells with the learned potential PET-MAD, 64 runs (167 atoms): 2,115 to 6,260 s each on 4 vCPUs (AMD EPYC, Intel Xeon).", "r²SCAN relaxation in VASP, 127 runs (167 atoms): 898 to 16,058 s each on 16 vCPUs (AMD EPYC, Intel Xeon).", "HSE06 single point in VASP, 4 runs (167 atoms): 1,691 to 2,529 s each on 16 vCPUs (AMD EPYC).", "r²SCAN relaxation in VASP, with no result as it passed its time limit: 24,004 s on 16 vCPUs (AMD EPYC)."]}